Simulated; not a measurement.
{"formula": "C14H26MnO20S2", "space_group": "P-1", "property": "effective masses", "method": {"name": "r²SCAN+U+rVV10 without spin–orbit coupling or phonons, as the bare bands' conductivity masses, averaged over each edge's carriers at 300 K", "program": "The DFT code and BoltzTraP2 26.3.1"}, "notes": ["A carrier's mass is the harmonic mean over directions.", "The distance to the next band is the least at one k-point, among the states within 0.1 eV of the edge.", "A density-of-states mass is that of one band with both spins which would hold as many carriers.", "The moments are held in their order, which a real crystal may have lost at 300 K. Another order, even of nearly the same energy, can halve or double a heavy mass.", "Values are capped at 50 mₑ. A heavier mass is only rough, and the interpolation's noise can make it far too light.", "These masses can depend strongly on the U, and with the same U two codes differed by a quarter in one of our tests. Real carriers in such a crystal may hop as small polarons, which are left out.", "Coordinates of k are in the reciprocal axes of the conventional cell.", "The remaining notes are on the crystal's structure and ground state.", "In our tests on oxides of divalent Mn or Ni, the gap in r²SCAN with a U was mostly too narrow, by up to 1.8 eV.", "r²SCAN+U+rVV10 can choose the wrong magnetic order, or give one to a crystal that really has none."], "caution": "Some of these results are doubtful; see the notes after them.", "values": {"electron_mass_mₑ": 4.4, "electron_masses_by_direction_mₑ": {"at 13° from b": 2.5, "at 13° from the normal to the bc plane": 3.5, "normal to the ab plane": "over 50"}, "electron_density_of_states_mass_mₑ": 4.3, "effective_density_of_conduction_states_at_300_K_per_cm3": 2.2e+20, "conduction_bottom_at": "zone-boundary point k = (0.5, −0.5, 0.5)", "distance_to_the_next_conduction_band_of_its_spin_eV": 0.64, "distance_to_the_conduction_bottom_of_the_other_spin_eV": 0.0, "hole_mass_mₑ": "over 50", "hole_masses_by_direction_mₑ": {"along b": "over 50", "at 2° from the normal to the bc plane": "over 50", "normal to the ab plane": "over 50"}, "hole_density_of_states_mass_mₑ": 14, "effective_density_of_valence_states_at_300_K_per_cm3": 1.2e+21, "valence_top_at": "zone-boundary point k = (0.5, 0, −0.5)", "distance_to_the_next_valence_band_of_its_spin_eV": 0.11, "distance_to_the_valence_top_of_the_other_spin_eV": 0.32}, "structure": {"cell": {"a": 6.901, "b": 6.966, "c": 13.748, "alpha": 92.46, "beta": 90.05, "gamma": 118.7}, "sites": [["Mn", "1a", 0, 0, 0], ["H", "2i", 0.0919, 0.7295, 0.3486], ["H", "2i", 0.1141, 0.1427, 0.8135], ["H", "2i", 0.0917, 0.2101, 0.3864], ["H", "2i", 0.1301, 0.9234, 0.82], ["H", "2i", 0.14, 0.6594, 0.5805], ["H", "2i", 0.2108, 0.4566, 0.0737], ["H", "2i", 0.1988, 0.4399, 0.9614], ["H", "2i", 0.2972, 0.1703, 0.6163], ["H", "2i", 0.3122, 0.8959, 0.0875], ["H", "2i", 0.336, 0.3237, 0.2447], ["H", "2i", 0.3639, 0.722, 0.2087], ["H", "2i", 0.424, 0.151, 0.0872], ["H", "2i", 0.4608, 0.2226, 0.8692], ["C", "2i", 0.2603, 0.2405, 0.3929], ["C", "2i", 0.3074, 0.6875, 0.5885], ["C", "2i", 0.3394, 0.219, 0.4834], ["C", "2i", 0.3536, 0.7585, 0.4128], ["C", "2i", 0.386, 0.6622, 0.6768], ["C", "2i", 0.397, 0.3019, 0.3138], ["C", "2i", 0.4415, 0.7448, 0.5076], ["O", "2i", 0.0593, 0.3253, 0.7526], ["O", "2i", 0.0623, 0.673, 0.7672], ["O", "2i", 0.1417, 0.3514, 0.0182], ["O", "2i", 0.1599, 0.0608, 0.8558], ["O", "2i", 0.1507, 0.7268, 0.4146], ["O", "2i", 0.207, 0.166, 0.5593], ["O", "2i", 0.294, 0.0177, 0.0636], ["O", "2i", 0.3282, 0.6102, 0.8625], ["O", "2i", 0.379, 0.7107, 0.1384], ["O", "2i", 0.4618, 0.795, 0.3374], ["S", "2i", 0.1982, 0.5651, 0.7721]], "relaxed_in": "r²SCAN+U+rVV10 (U = 1.7 eV on Mn)", "starting_structure": "a measured one from the Crystallography Open Database"}, "ground_state": {"method": "r²SCAN+U+rVV10", "program": "dft", "energy_above_hull_meV_per_atom": 102, "magnetic_order": "ferromagnetic", "kind_of_order_is_decided_in_this_method": false}, "notes_on_the_results": {"notes": ["Electrons, whose edge lies at the zone-boundary point k = (0.5, −0.5, 0.5): 2.48 mₑ at 13° from b, 3.53 at 13° from the normal to the bc plane and 48000 normal to the ab plane, with a harmonic mean of 4.38. Their density-of-states mass, that of one band with both spins which would hold as many carriers as all their valleys do, is 4.26 mₑ. At the edge's own wavevector, the next band of its spin lies 0.91 eV higher. Among the states within 0.1 eV of the edge, that vertical distance falls to about 0.64 eV. The other spin's edge lies at about the same level.", "The valence band comes within 0.02 eV of its top at the zone-boundary point k = (0.5, −0.5, 0.5) too.", "Holes, whose edge lies at the zone-boundary point k = (0.5, 0, −0.5): 120 mₑ along b, 290 at 2° from the normal to the bc plane and 12000 normal to the ab plane, with a harmonic mean of 250. Their band comes within 0.02 eV of that edge at the zone-boundary point k = (0.5, −0.5, 0.5), where the gap counts as direct. Their density-of-states mass, that of one band with both spins which would hold as many carriers as all their valleys do, is 13.5 mₑ. At the edge's own wavevector, the next band of its spin lies 0.19 eV lower. Among the states within 0.1 eV of the edge, that vertical distance falls to about 0.11 eV. The other spin's edge lies about 0.32 eV lower.", "HSE06 puts a band edge in another valley, so the masses may differ from these.", "HSE06 puts the valence top in the other spin, so the holes' masses may differ from these.", "The remaining notes are on the crystal's structure and ground state.", "Its volume ends 5% smaller than in the measured structure from which it began. The calculation leaves out thermal and zero-point expansion.", "The magnetic order is undecided, since the lowest states are too close to rank with confidence."], "on_the_method": {"known_error": "We have no test on magnets or on crystals of molecules or on bands as narrow as its electrons' and holes', whose masses depend strongly on the functional and the U, and whose real carriers often hop as small polarons."}}, "run_times": {"this_property": ["r²SCAN+U+rVV10 single point with band energies, 4 runs (63 atoms, 96 k-points, spin-polarised): from 1.7 min (bands at 56 k-points) to 4.9 min (bands at 320 k-points) on 16 vCPUs (Intel Xeon), summing to 13 min.", "BoltzTraP2, band interpolation and Boltzmann transport (63 atoms, 8 bands, 319 irreducible k-points): 3 s on 4 vCPUs (AMD EPYC).", "Together these used 3.5 vCPU-hours."]}}